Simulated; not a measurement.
{"formula": "Ru", "space_group": "P6_3/mmc", "property": "dilute substitutional solute", "of": {"solute": "W"}, "method": {"name": "r²SCAN supercell, relaxed in a fixed cell and corrected for its strain", "program": "dft", "known_error": "In pure non-magnetic metals, plain r²SCAN missed 22 measured heats of solution by 0.13 eV on average and up to 0.5, 32 changes of volume by 0.6 Å³ and up to 3.8, with transition metals' the worst, and 18 bindings with a vacancy by 0.07 eV and up to 0.2, and all three heats at saturation were 0.3 to 0.7 eV too high."}, "notes": ["One atom of W took the place of one of Ru in a supercell of 48 atoms that repeats every 9.4 Å, and the atoms were relaxed in the fixed cell.", "No site between the atoms was calculated. Each relaxation kept its starting symmetry, so a lower form with less would have been missed. Zero-point motion and the entropy of vibrations are left out."], "structure": {"cell": {"a": 2.704, "c": 4.261}, "sites": [["Ru", "2c", "1/3", "2/3", 0.25]], "relaxed_in": "r²SCAN", "starting_structure": "a measured one from the Crystallography Open Database"}, "values": {"replaces": "Ru", "heat_of_solution_from_its_element_eV": -0.19, "heat_of_solution_at_saturation_eV": 0.13, "change_of_volume_Å3_per_solute_atom": 2.4, "strongest_binding_with_a_neighbouring_vacancy_eV": 0.04}, "ground_state": {"method": "r²SCAN", "program": "dft", "energy_above_hull_meV_per_atom": 0, "magnetic_order": "none"}, "notes_on_the_results": {"notes": ["Its heat of solution is −0.19 eV, counted from bcc W (space group Im-3m), so dissolving it gives off heat. At saturation the heat is 0.13 eV, with a chemical potential, counted from the element at 0 K, of −0.32 eV for W, in equilibrium with solid WRu₇ from our own calculations. That heat depends on how stable solid WRu₇ really is, for which only a predicted structure was used. The higher that is, the less dissolves.", "Relaxing moves the nearest atoms: 12 Ru by 0.01 Å outwards on average. By the cell's stress and the host's bulk modulus, each atom of W would swell the crystal by 2.4 Å³, or 18% of a mean atom's volume. The W has next to no moment.", "Its binding energy with a vacancy of Ru at 2.64 Å is 0.04 eV, so they attract. There the W moves 0.07 Å towards the empty site. With other neighbours it is 0.01 eV for Ru at 2.70 Å. Each is counted from the solute and the vacancy in cells of their own, with every cell corrected for its strain."]}, "run_times": {"this_property": ["Choice of a supercell: 3 s on 16 vCPUs (AMD EPYC).", "r²SCAN single point, 3 runs (2 atoms, 5,184 k-points): 7 to 11 s each on 4 vCPUs (AMD EPYC), summing to 25 s.", "r²SCAN single point, 10 runs: from 44 s (48 atoms, 3×3×3 k-mesh, spin-polarised) to 4.4 min (47 atoms, 6×6×6 k-mesh) on 16 vCPUs (AMD EPYC), summing to 20 min.", "r²SCAN relaxation in a fixed cell, 8 runs (3×3×3 k-mesh): from 30 s (48 atoms, 4 steps) to 79 s (47 atoms, 5 steps) on 16 vCPUs (AMD EPYC), summing to 6.7 min.", "Together these used 7.3 vCPU-hours.", "Its runs, timed or not, include those on the perfect crystal, but not any shared ones behind its elements' energies and its competing phases."]}}